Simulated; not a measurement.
{"stack_from_the_bottom_up": "WSi2(110) | one sheet of graphene | WSi2(110)", "subject": "The electrical resistance and the adhesion of a thin crystalline layer between two conductors, as at the floor of a via in a chip's wiring.", "series": ["Conductors on both sides of one sheet of graphene (what changes is the conductor, and with it the match of the lattices)", "Liners between two crystals of WSi2(110) (what changes is the liner, which is one sheet, a film of about 1 nm, or a few such films)"], "method": {"structure": "Plane-wave PAW r²SCAN+rVV10 in our DFT code, at 0 K, with a smooth cutoff centred on 450 eV and no spin–orbit coupling. The slab has 146 atoms and 69 Å², with vacuum beyond it and a dipole correction. Its crystals share one plane lattice, at which each bulk was relaxed along the normal. Each lead's outer planes keep that bulk's spacing, and the upper ones move as one block. The rest was relaxed with 12 k-points in the plane and 0.2 eV of Gaussian smearing, without spin.", "search": "The learned potentials PET-MAD-XS and PET-MAD proposed forms, in 810 relaxations and short anneals. Those varied each crystal's translation and twin, and the number of each lead's atoms at its face (by whole formula units), which come from or go to its bulk. The first, independent searches ended 0.01 and 0.09 J/m² over PET-MAD's lowest, and others went on from their forms, so a lower one may well exist. r²SCAN+rVV10 relaxed 3 forms, and the lowest that kept both leads' crystals whole is given. The faces, their terminations and orientation, and the repeat were chosen, and not searched. The interfaces were kept sharp, so mixing and reaction weren't tried.", "resistance": "Landauer transmission at zero bias between two semi-infinite perfect crystals, from plane-wave PAW DFT in our DFT code, in r²SCAN, PBEsol, LAK (the meta-GGA of Lebeda, Aschebrock and Kümmel) and PBEsol+SOC (with spin–orbit coupling), all on one structure. The junction's potential comes from a slab of 266 atoms, with about 15 Å or more of each crystal, k-points that span 38 Å or more, a Gaussian smearing of 0.1 eV and no search for lower electronic states. Each crystal's potential comes from a bulk run of its own. The plane waves fade out smoothly around 390 eV in r²SCAN, 390 eV in PBEsol, 570 eV in LAK and 390 eV in PBEsol+SOC. The conductance per area, G, is averaged over the electrons' energies at 300 K, with the atoms at rest, and is summed over 1,187 inequivalent k-points in r²SCAN, which the program refined. With G₁ and G₂ the perfect crystals' ballistic conductances, the specific resistance is 1/G − (1/G₁ + 1/G₂)/2, a formula that takes the arriving electrons' directions to be randomised. 1 fΩ m² is 10⁻¹⁵ Ω m².", "adhesion": "The work of adhesion parts two materials. A bare lead is left with a perfect, pure face, for which any atoms come from or go to its bulk, and a film stays on its other side. The stack has the same layers from both ends, so only its upper side was parted. Each half keeps the stack's plane lattice, and was shaken and relaxed by r²SCAN+rVV10, with no search for reconstructions. The energies are single points with 28 k-points and 0.15 eV of smearing, extrapolated to none, each with a search for lower electronic states, which tries other magnetic orders in r²SCAN+rVV10 only. rev-vdW-DF2 and vdW-DF-cx use r²SCAN+rVV10's structures, scaled evenly to their own mean volume of the two leads."}, "checks_and_errors": {"resistance": "This method missed its lab check. On sharp joins of 27 pairs of elemental metals, the main method differed from the resistances measured in cold, mostly sputtered multilayers by a factor of 1.8 on average, with 16 too high, and several off by over threefold. A magnet counted by a quarter of the sum of its two spins' resistances. Without the 4 pairs that mix most in those samples the mean factor was 1.6. Where two pairs' measurements differ by over 75%, it ordered them rightly 83% of the time. Through a layer of h-BN it was many orders of magnitude under the one measurement, whose transferred sheet may not have been in clean contact. We found no usable measurement for a conducting liner, a residue or a compound's join. As a second code, SIESTA with TBtrans repeated 88 of our smaller junctions in PBEsol, on the same structures and by the same formula. Of those, 53 had a liner or residue, and 81 were drawn at random. It gave no result on 2 more. It hadn't finished 2 more. Our DFT code's whole resistance differed from SIESTA's by a median 1.9%, and by at most 17%.", "adhesion": "Works of adhesion missed our lab check, on 12 similar pairs, nearly all with Cu. Clean cells at 0 K differed from the measurements, most of which were made hot, by 99% of their size on average (10 too high).", "our_tests_of_these_stacks": "In 12 stacks, longer leads with refined k-points moved the resistance by under 4%, but by 9% through graphene. In eight, denser k-points moved the work by under 1%. Relaxing 4 Å more of each lead moved the work by up to 3%, and the resistance by up to 4% in six joins and by 5, 9 and 21% through three crystalline films. In 11 such stacks drawn at random, a search of twice the effort from another seed found a form over 0.01 J/m² lower once, by 0.08 J/m². The match matters more: Mo(001) | TiN(001) | Mo(001) had about three times the resistance and twice the adhesion with Mo[100] along TiN[110], atom for atom, as with their cube axes aligned, at 8:9 cells. ", "limits": "The film has no vacancies or grain boundaries, and its atoms are at rest, so it lacks a real film's own resistivity, and its resistance needn't rise with its thickness. A real liner is often amorphous, off its formula or oxidised. A small repeat has no widely spaced misfit dislocations, and fixes the crystals' orientation and strain."}, "layers_in_r²SCAN+rVV10": {"lower WSi2": {"crystal": "C11b", "surface_cells": 4, "principal_strains_in_the_plane_percent": [-0.8, -1.2], "strain_along_the_normal_percent": 0.3}, "graphene": {"crystal": "graphene", "surface_cells": 13, "principal_strains_in_the_plane_percent": [1.2, 0.8], "height_from_its_lowest_atom_to_its_highest_A": 0.09, "mean_and_largest_distance_of_an_atom_from_its_crystal's_site_A": [0.02, 0.05], "least_angle_between_its_closest_rows_(zigzag_in_the_sheet)_and_those_of_the_crystal_below_deg": 16}, "upper WSi2": {"crystal": "C11b", "surface_cells": 4, "principal_strains_in_the_plane_percent": [-0.8, -1.2], "strain_along_the_normal_percent": 0.3, "least_angle_between_its_closest_rows_(zigzag_in_the_sheet)_and_those_of_the_crystal_below_deg": 16}, "atoms_added_to_the_lower_and_the_upper_lead's_perfect_face": [0, 0]}, "resistance": {"by_method": {"r²SCAN": {"specific_resistance_fOhm_m2": 31.0, "conductance_per_fOhm_m2": 0.026, "perfect_crystal's_ballistic_conductance_per_fOhm_m2": 0.134, "percent_of_channels_reflected": 80.5, "program's_estimate_of_the_k_sum's_error_in_the_conductance_percent": 1.0}, "PBEsol": {"specific_resistance_fOhm_m2": 24.8, "conductance_per_fOhm_m2": 0.03128, "perfect_crystal's_ballistic_conductance_per_fOhm_m2": 0.14, "percent_of_channels_reflected": 77.7, "program's_estimate_of_the_k_sum's_error_in_the_conductance_percent": 1.0}, "LAK": {"specific_resistance_fOhm_m2": 37.2, "conductance_per_fOhm_m2": 0.02231, "perfect_crystal's_ballistic_conductance_per_fOhm_m2": 0.13, "percent_of_channels_reflected": 82.9, "program's_estimate_of_the_k_sum's_error_in_the_conductance_percent": 1.0}, "PBEsol+SOC": {"specific_resistance_fOhm_m2": 29.5, "conductance_per_fOhm_m2": 0.02725, "perfect_crystal's_ballistic_conductance_per_fOhm_m2": 0.138, "percent_of_channels_reflected": 80.3, "change_in_the_resistance_on_every_other_k_point_percent": -5.9}}, "range_across_methods_as_percent_of_their_mean": 40.3, "what_it_adds_to_a_via_of_10_by_10_nm_in_r²SCAN_ohm": 310}, "adhesion": {"graphene | upper WSi2": {"work_of_adhesion_J_m2": {"r²SCAN+rVV10": 0.5, "rev-vdW-DF2": 0.45, "vdW-DF-cx": 0.51}, "work_functions_of_the_parted_faces_in_r²SCAN+rVV10_eV": {"lower half": 4.0, "upper half": 4.31}}}, "with_copper_for_comparison": {"Cu(111) | one sheet of graphene | Cu(111)": {"specific_resistance_fOhm_m2": {"r²SCAN": 21.9, "PBEsol": 17.9, "LAK": 26.0}, "work_of_adhesion_J_m2": {"r²SCAN+rVV10": 0.52, "rev-vdW-DF2": 0.4, "vdW-DF-cx": 0.48}}}, "bonds_and_charges_in_r²SCAN+rVV10": {"lower WSi2 | graphene": {"spacing_of_the_two_first_layers_A": 3.39, "their_ranges_of_heights_A": [0.15, 0.09], "pairs_of_the_two_materials": {"Si-C": {"shortest_A": 3.36}, "W-C": {"shortest_A": 3.44}}, "atoms_at_the_interface": {"lower WSi2": {"W": {"atoms": 4, "mean_bader_charge_e": 0.04}, "Si": {"atoms": 8, "mean_bader_charge_e": -0.03}}, "graphene": {"C": {"atoms": 26, "mean_bader_charge_e": -0.02}}}}, "graphene | upper WSi2": {"spacing_of_the_two_first_layers_A": 3.39, "their_ranges_of_heights_A": [0.09, 0.15], "pairs_of_the_two_materials": {"C-Si": {"shortest_A": 3.35}, "C-W": {"shortest_A": 3.43}}, "atoms_at_the_interface": {"graphene": {"C": {"atoms": 26, "mean_bader_charge_e": -0.02}}, "upper WSi2": {"W": {"atoms": 4, "mean_bader_charge_e": 0.04}, "Si": {"atoms": 8, "mean_bader_charge_e": -0.03}}}}, "the leads' deeper relaxed planes": {"lower WSi2": {"W": {"atoms": 8, "mean_bader_charge_e": 0.09}, "Si": {"atoms": 16, "mean_bader_charge_e": -0.02}}, "upper WSi2": {"W": {"atoms": 8, "mean_bader_charge_e": 0.09}, "Si": {"atoms": 16, "mean_bader_charge_e": -0.02}}}, "net_bader_charge_e_per_nm2": {"lower WSi2": 0.4, "graphene": -0.8, "upper WSi2": 0.4}}, "notes": ["In r²SCAN, PBEsol, LAK and PBEsol+SOC: a crystal has few channels. "], "structure": {"about": "The relaxed slab. Its first 24 atoms and its next 24 are perfect crystal, which the lower and the upper lead continue.", "cell_A": [[8.9342, 0.0, 0.0], [4.4424, 7.7515, 0.0], [0.0, 0.0, 39.0]], "atoms_A": [["Si", 2.611, 1.883, 8.774], ["Si", 9.299, 5.758, 8.774], ["Si", 7.078, 1.883, 8.774], ["Si", 4.832, 5.758, 8.774], ["Si", 9.292, 3.166, 8.774], ["Si", 7.047, 7.041, 8.774], ["Si", 4.825, 3.166, 8.774], ["Si", 11.514, 7.041, 8.774], ["W", 0.374, 0.586, 8.774], ["W", 7.062, 4.462, 8.774], ["W", 4.841, 0.586, 8.774], ["W", 2.595, 4.462, 8.774], ["Si", 8.176, 7.696, 6.5], ["Si", 10.422, 3.82, 6.5], ["Si", 12.643, 7.696, 6.5], ["Si", 5.955, 3.82, 6.5], ["Si", 1.481, 1.228, 6.5], ["Si", 8.169, 5.104, 6.5], ["Si", 5.948, 1.228, 6.5], ["Si", 3.702, 5.104, 6.5], ["W", 5.939, 6.4, 6.5], ["W", 8.185, 2.524, 6.5], ["W", 10.406, 6.4, 6.5], ["W", 3.718, 2.524, 6.5], ["W", 5.719, 6.19, 29.15], ["W", 7.965, 2.315, 29.15], ["W", 10.186, 6.19, 29.15], ["W", 3.497, 2.315, 29.15], ["Si", 1.261, 1.018, 29.15], ["Si", 7.949, 4.894, 29.15], ["Si", 5.728, 1.018, 29.15], ["Si", 3.482, 4.894, 29.15], ["Si", 7.956, 7.487, 29.15], ["Si", 10.202, 3.611, 29.15], ["Si", 12.423, 7.487, 29.15], ["Si", 5.734, 3.611, 29.15], ["W", 9.088, 0.377, 31.424], ["W", 6.842, 4.252, 31.424], ["W", 4.62, 0.377, 31.424], ["W", 11.309, 4.252, 31.424], ["Si", 9.072, 2.956, 31.424], ["Si", 6.826, 6.832, 31.424], ["Si", 4.605, 2.956, 31.424], ["Si", 11.293, 6.832, 31.424], ["Si", 2.39, 1.673, 31.424], ["Si", 9.079, 5.549, 31.424], ["Si", 6.857, 1.673, 31.424], ["Si", 4.611, 5.549, 31.424], ["C", 3.746, 1.191, 18.97], ["C", 1.343, 1.786, 18.951], ["C", 7.869, 2.382, 18.918], ["C", 5.461, 2.979, 18.955], ["C", 3.053, 3.577, 18.951], ["C", 9.582, 4.171, 18.946], ["C", 7.175, 4.767, 19.0], ["C", 4.766, 5.364, 18.964], ["C", 11.291, 5.963, 18.949], ["C", 8.884, 6.556, 18.987], ["C", 6.48, 7.152, 18.958], ["C", 8.562, -0.002, 18.975], ["C", 6.154, 0.597, 18.982], ["C", 4.088, 2.583, 18.935], ["C", 10.614, 3.18, 18.951], ["C", 8.209, 3.773, 18.949], ["C", 5.801, 4.369, 18.983], ["C", 3.393, 4.969, 18.96], ["C", 9.917, 5.564, 18.945], ["C", 7.511, 6.159, 18.985], ["C", 5.105, 6.755, 18.955], ["C", 11.63, 7.353, 18.968], ["C", 4.78, 0.197, 19.012], ["C", 2.373, 0.795, 18.959], ["C", 8.904, 1.39, 18.953], ["C", 6.495, 1.984, 18.951], ["W", 9.077, 0.381, 22.436], ["W", 6.844, 4.264, 22.436], ["W", 4.621, 0.371, 22.429], ["W", 11.316, 4.242, 22.446], ["Si", 9.053, 2.945, 22.314], ["Si", 6.801, 6.828, 22.296], ["Si", 4.59, 2.939, 22.3], ["Si", 11.269, 6.813, 22.301], ["Si", 2.409, 1.68, 22.307], ["Si", 9.103, 5.555, 22.309], ["Si", 6.876, 1.694, 22.292], ["Si", 4.63, 5.563, 22.306], ["W", 7.963, 2.315, 24.634], ["W", 5.718, 6.192, 24.633], ["W", 3.499, 2.312, 24.633], ["W", 10.185, 6.19, 24.635], ["Si", 7.951, 4.897, 24.585], ["Si", 1.262, 1.019, 24.584], ["Si", 3.485, 4.895, 24.587], ["Si", 5.73, 1.02, 24.58], ["Si", 10.199, 3.608, 24.588], ["Si", 7.953, 7.485, 24.581], ["Si", 5.732, 3.61, 24.582], ["Si", 12.418, 7.485, 24.584], ["W", 6.841, 4.253, 26.888], ["W", 9.087, 0.377, 26.888], ["W", 11.309, 4.252, 26.888], ["W", 4.621, 0.376, 26.887], ["Si", 6.833, 6.837, 26.875], ["Si", 9.078, 2.96, 26.876], ["Si", 11.3, 6.836, 26.876], ["Si", 4.612, 2.96, 26.875], ["Si", 9.071, 5.544, 26.876], ["Si", 2.383, 1.668, 26.875], ["Si", 4.604, 5.545, 26.875], ["Si", 6.85, 1.669, 26.875], ["W", 8.178, 2.528, 15.494], ["W", 5.937, 6.413, 15.482], ["W", 3.725, 2.521, 15.492], ["W", 10.407, 6.386, 15.481], ["Si", 12.658, 7.71, 15.62], ["Si", 5.977, 3.842, 15.63], ["Si", 8.198, 7.706, 15.613], ["Si", 10.445, 3.824, 15.624], ["Si", 5.925, 1.207, 15.627], ["Si", 3.687, 5.089, 15.618], ["Si", 1.46, 1.223, 15.626], ["Si", 8.147, 5.095, 15.611], ["W", 0.372, 0.589, 13.292], ["W", 7.062, 4.462, 13.29], ["W", 4.841, 0.586, 13.29], ["W", 2.597, 4.46, 13.291], ["Si", 4.83, 5.758, 13.339], ["Si", 7.074, 1.881, 13.343], ["Si", 9.297, 5.755, 13.337], ["Si", 2.609, 1.881, 13.342], ["Si", 11.516, 7.042, 13.339], ["Si", 4.829, 3.167, 13.343], ["Si", 7.049, 7.045, 13.337], ["Si", 9.294, 3.167, 13.343], ["W", 5.939, 6.4, 11.036], ["W", 8.185, 2.524, 11.037], ["W", 10.407, 6.4, 11.036], ["W", 3.718, 2.524, 11.036], ["Si", 5.948, 3.816, 11.049], ["Si", 12.636, 7.693, 11.049], ["Si", 10.415, 3.816, 11.049], ["Si", 8.169, 7.692, 11.048], ["Si", 3.71, 5.107, 11.049], ["Si", 5.956, 1.232, 11.049], ["Si", 8.176, 5.108, 11.048], ["Si", 1.488, 1.232, 11.049]]}, "run_times": ["r²SCAN+rVV10 relaxation of a bulk crystal, in our DFT code (3 atoms): 24 s on 16 vCPUs (AMD EPYC 9755).", "r²SCAN+rVV10 relaxation of a bulk crystal, in our DFT code (4 atoms): 7 s on 8 vCPUs (AMD EPYC).", "r²SCAN+rVV10 relaxation of the bulk crystals on their common plane lattice, in our DFT code (3 atoms): 194 s on 16 vCPUs (Intel Xeon).", "search for the stack's forms with the learned potentials PET-MAD-XS and PET-MAD, 4 runs (146 atoms): 914 to 2,264 s each on 16 vCPUs (AMD EPYC).", "r²SCAN+rVV10 relaxation of the stack, in our DFT code, which ended unfinished, 2 runs (146 atoms): 1,077 to 1,115 s each on 32 vCPUs (AMD EPYC).", "r²SCAN+rVV10 relaxation of the stack, in our DFT code, 3 runs (146 atoms): 281 to 2,271 s each on 32 vCPUs (Intel Xeon).", "r²SCAN+rVV10 single point, in our DFT code (146 atoms): 2,251 s on 32 vCPUs (Intel Xeon).", "r²SCAN+rVV10 relaxation of one of the parted halves, in our DFT code, 2 runs (60 to 86 atoms): 46 to 280 s each on 16 vCPUs (AMD EPYC, Intel Xeon).", "r²SCAN+rVV10 single point, in our DFT code, 2 runs (60 to 86 atoms): 711 to 1,176 s each on 16 vCPUs (AMD EPYC, Intel Xeon).", "rev-vdW-DF2 relaxation of a bulk crystal, in our DFT code (3 atoms): 25 s on 16 vCPUs (Intel Xeon).", "rev-vdW-DF2 single point, in our DFT code, 2 runs (60 to 86 atoms): 214 to 741 s each on 16 vCPUs (AMD EPYC, Intel Xeon).", "vdW-DF-cx relaxation of a bulk crystal, in our DFT code (3 atoms): 32 s on 16 vCPUs (Intel Xeon).", "vdW-DF-cx single point, in our DFT code, 2 runs (60 to 86 atoms): 339 to 1,483 s each on 16 vCPUs (Intel Xeon).", "rev-vdW-DF2 single point, in our DFT code (146 atoms): 39 s on one H100.", "vdW-DF-cx single point, in our DFT code (146 atoms): 28 s on one H100.", "r²SCAN transmission in our DFT code, 2 runs (266 atoms): 111 to 986 s each on one H100.", "PBEsol transmission in our DFT code, 2 runs (266 atoms): 107 to 972 s each on one H100.", "LAK transmission in our DFT code, 2 runs (266 atoms): 170 to 1,433 s each on one H100.", "PBEsol+SOC transmission in our DFT code (266 atoms): 588 s on one H100."]}